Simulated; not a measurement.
{"formula": "CdCO3", "space_group": "R-3c", "property": "the elastic constants, and the bulk, shear and Young's moduli, in HSE06+D3", "method": {"name": "small strains in HSE06, starting from the crystal as relaxed in HSE06+D3", "program": "dft", "run_in": "HSE06+D3", "as_run": ["The DFT code strained the relaxed crystal in HSE06+D3. Its stresses are corrected for a coarse k-mesh by runs of r²SCAN+rVV10."], "by_quantity": ["bulk modulus: HSE06+D3, Hill's mean"], "in_general": "The crystal is relaxed in HSE06, with D3 dispersion if its ground state is in HSE06+D3 or has layers, chains or molecules, and strained slightly along each independent direction, in its magnetic order. Each cell's atoms are relaxed on a coarse k-mesh, and r²SCAN's change of stress on a fine one corrects for that, except in magnetic, correlated or nearly gapless insulators. The moduli are Hill's means at 0 K. The DFT code relaxes the crystal and each strained cell's atoms, and gives the stresses. Our own scripts combine them and fit the constants."}, "notes": ["The DFT code strained the relaxed crystal in HSE06+D3. Its stresses are corrected for a coarse k-mesh by runs of r²SCAN+rVV10."], "values": {"bulk_modulus_in_HSE06+D3_in_GPa": 109, "shear_modulus_in_HSE06+D3_in_GPa": 38, "Young's_modulus_in_HSE06+D3_in_GPa": 102}, "structure": {"cell": {"a": 4.932, "c": 16.231}, "sites": [["Cd", "6b", 0, 0, 0], ["C", "6a", 0, 0, 0.25], ["O", "18e", 0.2592, 0, 0.25]], "relaxed_in": "HSE06+D3", "starting_structure": "a measured one from the Crystallography Open Database"}, "notes_on_the_results": {"notes": ["Elastic constants in GPa (atoms relaxed under strains of about 1%, x along a and y in the plane of a and b): C₁₁ = 201, C₁₂ = 103, C₁₃ = 82.1, C₃₃ = 108, C₄₄ = 37.5, C₁₄ = 15.6.", "A polycrystal, by Hill's mean: bulk modulus 109 GPa, shear modulus 37.8 GPa, Young's modulus 102 GPa, Poisson's ratio 0.34.", "Held at the hybrid's lattice and not its own, and with its atoms relaxed, r²SCAN+rVV10 gives a bulk modulus of 109 GPa and a shear modulus of 36.0 GPa."]}, "run_times": {"this_calculation": ["r²SCAN+rVV10 relaxation in a fixed cell for the elastic constants, 5 runs (10 atoms, 196 k-points): from 10 s (4 steps) to 28 s (6 steps) on 16 vCPUs, summing to 78 s.", "HSE06+D3 relaxation in a fixed cell for the elastic constants, 4 runs (10 atoms, 25 k-points): from 27 s (3 steps) to 41 s (4 steps) on 16 vCPUs, summing to 2.1 min.", "r²SCAN+rVV10 single point for the elastic constants, 8 runs (10 atoms): from 6 s (25 k-points) to 13 s (196 k-points) on 4 vCPUs (AMD EPYC), summing to 76 s.", "Together these used 59 vCPU-minutes."]}}